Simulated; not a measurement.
{"formula": "BaAg6Cl12", "space_group": "R-3", "property": "orbital make-up of the electronic states", "method": {"name": "r²SCAN+rVV10, with Löwdin's projections of the states", "program": "our DFT code", "known_error": "In our tests on 61 crystals, our DFT code and VASP agreed within 0.05 eV on a centre and 1 point on a share nine times in ten, but another choice of orbitals often changes a share by 10 to 60% of itself, and typically moves a centre by 0.1 eV, or by 0.3 for an early metal's d and 0.7 for a metal's p."}, "notes": ["Our DFT code projects the states on free atoms' orbitals, made orthogonal by Löwdin's method, and our own script averages over energy, so counts and shares are approximate.", "A shell's centre is the mean energy of the middle 80% of its filled states, over all its element's atoms, and its marks are the means around their 10% and 90% points. Its count includes its share of the bonds, so a formally empty shell has one too.", "Energies are from the Fermi level, and states are counted down to −12 eV, or −17 for Ba 5p and Cl 3p. A shell may have gaps between its marks, so its centre is a mean and needn't be a level. Weight in a distant band can pull a mark far out, and the centre too.", "Densities of states are of both spins, and are converged to about 5%, except beside narrow peaks and in dips. Those at the Fermi level are averaged over about 0.1 eV, so beside a steep edge they take in its tail.", "The rest of the states lies in shells that aren't named, such as most elements' outer s, or in no orbital, as between the atoms. Most metals' empty p shells aren't projected on, so their neighbours' counts and shares take in part of that weight.", "The empty d shell of Ba is projected on for the shares, and not for the counts.", "The d shell of Ba is wide enough to take in part of the neighbours' states, so its weight at the Fermi level can be too high.", "These states are calculated without spin–orbit coupling, which would split Ba 5p."], "caution": "The crystal's structure or ground state is in some doubt; see the notes after the results.", "structure": {"cell": {"a": 14.157, "c": 7.771}, "sites": [["Ag", "18f", 0.0199, 0.5079, 0.2482], ["Ba", "3a", 0, 0, 0], ["Cl", "18f", 0.0199, 0.7912, 0.8898], ["Cl", "18f", 0.0313, 0.8364, 0.3483]], "relaxed_in": "r²SCAN+rVV10", "starting_structure": "a calculated one from the Alexandria database"}, "values": {"filled_shells": {"Ag 4d": {"electrons_per_atom": 9.6, "centre_eV": -3.07, "lower_mark_eV": -4.7, "upper_mark_eV": -1.2}, "Ba 5p": {"electrons_per_atom": 6.0, "centre_eV": -12.33, "lower_mark_eV": -12.4, "upper_mark_eV": -12.3}, "Cl 3p": {"electrons_per_atom": 5.5, "centre_eV": -2.9, "lower_mark_eV": -4.9, "upper_mark_eV": -0.9}}, "states_at_the_fermi_level_per_eV_per_atom": 0.65, "mean_states_per_eV_per_atom_in_ranges_from_the_fermi_level": {"−1.5 to 0 eV": 0.7, "−0.3 to 0 eV": 0.57, "0 to 0.3 eV": 0.6, "0 to 1.5 eV": 0.14}, "shares_at_the_fermi_level_percent": {"Cl 3p": 60, "Ag 4d": 37, "the rest": 2}, "states_at_the_fermi_level_per_eV_per_atom_of_its_element": {"Ag 4d": 0.77, "Ba 5d": 0.041, "Cl 3p": 0.62}}, "ground_state": {"method": "r²SCAN+rVV10", "program": "our DFT code", "energy_above_hull_meV_per_atom": 27, "magnetic_order": "none"}, "notes_on_the_results": {"notes": ["Within 1.5 eV of the Fermi level the density of states, per eV and atom and averaged over about 0.1 eV, is highest (1.26) at −1.15 eV. It stays above half of that from −1.38 to −0.88 eV. Within 1.5 eV of the Fermi level it is lowest (0.000) at the upper end of that range.", "The remaining notes are on the crystal's structure and ground state.", "By the formula's charges, there are holes on its Ag or its anions, which r²SCAN+rVV10 may spread too far. So the real crystal may have moments or a gap, as most other salts with such holes do in our calculations."]}, "run_times": {"this_property": ["Our DFT code, r²SCAN+rVV10 single point with density of states, 2 runs (19 atoms, 6×6×6 k-mesh, 10×10×10 k-mesh for the density of states): 98 s to 2.1 min each on 16 vCPUs (Intel Xeon).", "Of these, the runs added for the analysis of the shells (methods run: r²SCAN+rVV10) used 33 vCPU-minutes.", "Of these, the runs added for the analysis of the Fermi level (methods run: r²SCAN+rVV10) used 26 vCPU-minutes.", "A calculation may also rest on runs that weren't added for it."]}}